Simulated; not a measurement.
{"formula": "SrIr2", "space_group": "P6_3/mmc", "property": "optical response and colour of a metal", "method": {"name": "r²SCAN", "program": "dft", "known_error": "In our tests on 21 metals, its reflectance near 633 nm missed the measured one by 4 percentage points in the median, but by 19 to 28 in copper, TiN and AuAl₂, and in an earlier test by 38 in VN."}, "notes": ["The spectrum is that of independent particles, without local fields or spin–orbit coupling. The free electrons' damping isn't calculated, but taken as 0.1 eV. The transitions between bands are smeared by 0.1 eV, and their lifetimes, which would smooth peaks and dips, are left out.", "A reflectance is a flat surface's at normal incidence, and the colour is that of its mirror reflection in daylight. They and ε are means over polarisations. The film is free-standing and has that mean ε, and the sunlight is AM1.5G. The sphere is far smaller than the wavelength, and a value for a range is a mean over photon energy.", "The lowest plasmon is taken as the first energy at which ε₁ rises through zero with an ε₂ under 2, or under 5 if that zero is sharp. The strongest peak of energy loss can lie far higher. Over 8 eV ε₁ often grazes zero, so the plasmon can be many eV wide, and another zero could have counted. Its energy hasn't been tested against measurement."], "values": {"unscreened_plasma_energy_of_free_electrons_eV": 4.07, "least_unscreened_plasma_energy_over_polarisations_eV": 4.0, "polarisation_of_plasmon_and_onset": "none, as they are those of the mean ε", "lowest_plasmon_eV": 12.77, "interband_onset_eV": null, "reflectance_percent": {"450 nm": 59, "550 nm": 62, "633 nm": 62, "650 nm": 62}, "permittivity_at_633_nm": {"ε1": -5.5, "ε2": 27}, "interband_ε2": {"0.5 eV": 35, "0.75 eV": 43, "1 eV": 47, "1.25 eV": 43, "1.5 eV": 35, "2 eV": 26, "3 eV": 13, "5 eV": 6.6}, "plasmonic_quality_−ε1/ε2_at_633_nm": 0.2, "colour_CIELAB": {"L*": 83, "a*": 0, "b*": 3, "C*": 3}, "sunlight_absorbed_by_an_opaque_piece_percent": 37, "daylight_through_a_10_nm_film_percent": 19, "width_of_hyperbolic_range_eV": 0.0, "absorption_of_a_small_sphere_in_water_um2_per_um3": {"400 to 700 nm": 14, "700 to 1350 nm": 3.8}, "mean_interband_ε2_from_800_to_2500_nm": 42}, "structure": {"cell": {"a": 5.422, "c": 8.931}, "sites": [["Sr", "4f", "1/3", "2/3", 0.0683], ["Ir", "2a", 0, 0, 0], ["Ir", "6h", 0.8311, 0.6622, 0.25]], "relaxed_in": "r²SCAN", "starting_structure": "a calculated one from the Alexandria database"}, "ground_state": {"method": "r²SCAN", "program": "dft", "energy_above_hull_meV_per_atom": 56, "magnetic_order": "none"}, "notes_on_the_results": {"notes": ["The free electrons' plasma energy is 4.07 eV (4.0 across c and 4.2 along c). The mean ε₁ first rises through zero at 0.65 eV, but with an ε₂ of 47 that is too damped to count as a plasmon. The lowest zero that is sharp, or has little loss, is the plasmon at 12.77 eV.", "Up to 8 eV, the mean ε₂ of the transitions between bands has a local peak of 49 at 1.1 eV. It is already over 1 at 0.3 eV, the lowest energy that is looked at, so no onset is given. A clear window, in which it stays under 1 just above the plasmon, is looked for only where the plasmon lies under 5 eV.", "At 633 nm, by axis, ε is −9.9 + 28i across c and 3.4 + 25i along c. Depending on the polarisation, it reflects 66% across c and 55% along c, a contrast of 11 points.", "The absorption of a small sphere of it in water has no strong, clear peak between 0.5 and 5 eV, but rises to 78 μm² per μm³ by 5 eV. The sphere's plasmon needs ε₁ near −3.5 and a small ε₂.", "From 1.69 eV to 2.52 eV, ε₁ is negative for one polarisation and positive for another, and that is the widest of several such stretches. But to count as hyperbolic it has to be larger in size than ε₂ in both, and no such range is 0.05 eV wide. Within that stretch it comes nearest at 1.84 eV, where ε is −11 + 31i across c and 4.3 + 24i along c.", "The remaining notes are on the crystal's structure and ground state.", "The crystal lies 56 meV per atom above another structure of this formula, one from our own calculations in space group P4_132."]}, "run_times": {"this_property": ["r²SCAN single point with independent-particle optics (12 atoms, 320 k-points, 217 bands, k·p interpolation between the k-points): 2.5 min on 4 vCPUs (Intel Xeon)."]}}